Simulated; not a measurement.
{"formula": "Ta2Nb5Sn", "space_group": "I4/mmm", "property": "orbital make-up of the electronic states", "method": {"name": "r²SCAN, with Löwdin's projections of the states", "program": "our DFT code", "known_error": "In our tests on 61 crystals, our DFT code and VASP agreed within 0.05 eV on a centre and 1 point on a share nine times in ten, but another choice of orbitals often changes a share by 10 to 60% of itself, and typically moves a centre by 0.1 eV, or by 0.3 for an early metal's d and 0.7 for a metal's p."}, "notes": ["Our DFT code projects the states on free atoms' orbitals, made orthogonal by Löwdin's method, and our own script averages over energy, so counts and shares are approximate.", "A shell's centre is the mean energy of the middle 80% of its filled states, over all its element's atoms, and its marks are the means around their 10% and 90% points. Its count includes its share of the bonds, so a formally empty shell has one too.", "Energies are from the Fermi level, and states are counted down to −17 eV. A shell may have gaps between its marks, so its centre is a mean and needn't be a level. Weight in a distant band can pull a mark far out, and the centre too.", "Densities of states are of both spins, and are converged to about 5%, except beside narrow peaks and in dips. Those at the Fermi level are averaged over about 0.1 eV, so beside a steep edge they take in its tail.", "The rest of the states lies in shells that aren't named, such as most elements' outer s, or in no orbital, as between the atoms. Most metals' empty p shells aren't projected on, so their neighbours' counts and shares take in part of that weight.", "These states are calculated without spin–orbit coupling, which would split Sn 5p and Ta 5d."], "values": {"filled_shells": {"Ta 5d": {"electrons_per_atom": 3.9, "centre_eV": -1.76, "lower_mark_eV": -3.6, "upper_mark_eV": -0.4}, "Nb 4d": {"electrons_per_atom": 4.3, "centre_eV": -1.77, "lower_mark_eV": -3.8, "upper_mark_eV": -0.3}, "Sn 5s": {"electrons_per_atom": 1.2, "centre_eV": -8.33, "lower_mark_eV": -8.9, "upper_mark_eV": -4.8}, "Sn 5p": {"electrons_per_atom": 2.9, "centre_eV": -3.22, "lower_mark_eV": -4.8, "upper_mark_eV": -0.8}}, "states_at_the_fermi_level_per_eV_per_atom": 1.08, "mean_states_per_eV_per_atom_in_ranges_from_the_fermi_level": {"−1.5 to 0 eV": 1.28, "−0.3 to 0 eV": 1.27, "0 to 0.3 eV": 0.91, "0 to 1.5 eV": 0.69}, "shares_at_the_fermi_level_percent": {"Nb 4d": 65, "Ta 5d": 19, "Sn 5p": 4, "Sn 5s": 1, "the rest": 11}, "states_at_the_fermi_level_per_eV_per_atom_of_its_element": {"Ta 5d": 0.83, "Nb 4d": 1.13, "Sn 5s": 0.085, "Sn 5p": 0.34}}, "structure": {"cell": {"a": 4.69, "c": 13.462}, "sites": [["Ta", "4e", 0, 0, 0.247], ["Nb", "2a", 0, 0, 0], ["Nb", "8g", 0, 0.5, 0.131], ["Sn", "2b", 0, 0, 0.5]], "relaxed_in": "r²SCAN", "starting_structure": "a calculated one from the Alexandria database"}, "ground_state": {"method": "r²SCAN", "program": "our DFT code", "energy_above_hull_meV_per_atom": 89, "magnetic_order": "none"}, "notes_on_the_results": {"notes": ["Within 1.5 eV of the Fermi level the density of states, per eV and atom and averaged over about 0.1 eV, is highest (1.62) at −1.00 eV. It stays above half of that from −2.28 to +0.23 eV, which reaches beyond those 1.5 eV. Within 1.5 eV of the Fermi level it is lowest (0.54) at +1.05 eV."]}, "run_times": {"this_property": ["Our DFT code, r²SCAN single point with density of states (8 atoms, 8×8×8 k-mesh, 15×15×15 k-mesh for the density of states): 21 s on 16 vCPUs (AMD EPYC)."]}}